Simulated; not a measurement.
{"formula": "Sr2LaAu", "space_group": "P4mm", "property": "Mössbauer parameters", "of": {"nucleus": "197Au"}, "method": {"name": "r²SCAN", "program": "dft", "known_error": "Those of linear gold(I) were 11 to 38% too small, and those of square-planar gold(III) up to 1.9 mm/s off, most of all where the measured one is near zero. These runs use the DFT code's usual PAW data, as the ground state did."}, "notes": ["The hyperfine field rests on the calculated magnetic order, leaves out its orbital and dipolar parts, which can be as large, and isn't given as a value. It has hardly been tested at this nucleus, and may be several times off.", "Spin–orbit coupling is left out, which can move the gradients at and beside Au. In our tests it moved some heavy elements' by next to nothing, and Bi's in Bi₂Se₃ by over half.", "The gradients are those of the magnetic state, whose order, uneven filling of the orbitals or slight distortion can give a site a gradient or an asymmetry that the structure's symmetry forbids.", "The line was fitted to shifts from −1.47 to +2.45 mm/s, so one outside that range may be further off."], "caution": "The crystal's structure or ground state is in some doubt; see the notes after the results.", "values": {"sites": {"Au": {"isomer_shift_mm_per_s": null, "quadrupole_splitting_mm_per_s": -0.37, "Vzz_1e21_V_per_m2": -3.5, "asymmetry": 0, "Vzz_axis": "along c", "contact_hyperfine_field_T": null}}}, "structure": {"cell": {"a": 3.885, "c": 10.395}, "sites": [["Sr", "1a", 0, 0, 0], ["Sr", "1b", 0.5, 0.5, 0.3395], ["La", "1a", 0, 0, 0.658], ["Au", "1b", 0.5, 0.5, 0.8047]], "relaxed_in": "r²SCAN", "starting_structure": "a calculated one from the Alexandria database"}, "ground_state": {"method": "r²SCAN", "program": "dft", "energy_above_hull_meV_per_atom": null, "magnetic_order": "antiferromagnetic"}, "notes_on_the_results": {"notes": ["The parameters are for atoms at rest. Velocities are for the γ ray of 77.3 keV. The splitting has the sign of eQVzz, for the ground level's tabulated quadrupole moment Q of +547 mb (Stone, IAEA, INDC(NDS)-0833, 2021).", "At Au the isomer shift comes out as +6.96 mm/s.", "At Au the calculation gives a contact hyperfine field of size 24.7 T.", "The isomer shift is against a source in Pt, from the density at the nucleus by a straight line that is fitted to the measured shifts of 12 sites. It misses those by nearly a fifth of their range, so the shift isn't given as a value.", "The remaining notes are on the crystal's structure and ground state.", "Only some starts reach its moments, and DFT often gives such a metal moments that the real one lacks, so this one's may not be real.", "We don't give the energy above the hull, which is in doubt."]}, "run_times": {"this_property": ["r²SCAN single point with electric field gradients (8 atoms, 1,350 k-points, spin-polarised): 3.4 min on 16 vCPUs (Intel Xeon).", "r²SCAN single point with electric field gradients on a coarser k-mesh as a check (8 atoms, 576 k-points, spin-polarised): 3.5 min on 4 vCPUs (Intel Xeon).", "Together these used 68 vCPU-minutes."]}}